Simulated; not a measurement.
{"formula": "Tl2VI2Br4", "space_group": "Immm", "property": "magnetic ground state among collinear orders", "method": {"name": "r²SCAN+U+rVV10 (U = 1 eV on V)", "program": "dft", "known_error": "On oxides and halides with a U in our tests, it told rightly whether a magnet has a net moment or is an antiferromagnet in 158 of 184, missed measured ordered moments by 0.3 μB on average, and gave an order to 10 of 11 that really have none. Its competing phases and elements may have used any of our builds. Put on one zero, their energies agreed within 0.13 meV per atom in nine of ten, but about one magnetic run in fifty ended in another state."}, "notes": ["The moments are spins alone, and a site's is that within a sphere whose radius is about 0.4 of its atom's shortest bond.", "The values with spin–orbit coupling rest on a further run, with no atom moved and the spins started along c. All the others leave it out.", "In our tests on five chlorides and bromides, the gap in r²SCAN with a U was up to 1.5 eV too narrow.", "A U can give moments to a compound with one d electron that really has none, as it does the metal SrVO₃, and VO₂, whose ions really pair.", "With a U, an order of the d orbitals can distort a crystal far more than it really does."], "caution": "Some of these results are doubtful; see the notes after them.", "structure": {"cell": {"a": 7.181, "b": 7.183, "c": 11.197}, "sites": [["Tl", "4i", 0, 0, 0.2192], ["V", "2b", 0, 0.5, 0.5], ["I", "4j", 0.5, 0, 0.246], ["Br", "8n", 0.2572, 0.2407, 0]], "relaxed_in": "r²SCAN+U+rVV10 (U = 1 eV on V)", "starting_structure": "a calculated one from the Alexandria database"}, "values": {"magnetic_order": "antiferromagnetic", "kind_of_order_is_decided_in_this_method": true, "net_moment_μB_per_formula_unit": 0.0, "site_moments_μB": {"V": [1.12, -1.12]}, "with_spin_orbit": {"sizes_of_spin_moments_μB": {"V": 1.14}}, "without_it_on_the_same_k_points": {"sizes_of_spin_moments_μB": {"V": 1.12}}, "list_of_orders": [{"order": "the ground state's order (spins opposed in all of the V–V pairs at 7.18 Å and half at 7.56 Å)", "energy_meV_per_magnetic_atom": -1.1}, {"order": "spins opposed in none of the V–V pairs at 7.18 Å and all at 7.56 Å", "energy_meV_per_magnetic_atom": -1.0}, {"order": "spins opposed in half of the V–V pairs at 7.18 Å and half at 7.56 Å", "energy_meV_per_magnetic_atom": -1.0}, {"order": "parallel spins", "energy_meV_per_magnetic_atom": 0}]}, "ground_state": {"method": "r²SCAN+U+rVV10", "program": "dft", "energy_above_hull_meV_per_atom": 79}, "notes_on_the_results": {"notes": ["By their coarse meshes of k-points, the list's energies can be several meV off.", "The crystal's relaxation began in space group I4/mmm with 9 atoms in the primitive cell, and didn't keep that symmetry.", "Spins are opposed in all of the V–V pairs at 7.18 Å and in half at 7.56 Å. The spins form alternating (1 −1 0) layers, 5.1 Å apart. In the usual tetragonal axes of the undistorted crystal, they are (110) layers. With its spins parallel, the net moment is 1.00 μB per formula unit, which counts the spin outside the spheres too. The spins lie 7.2 Å or more apart and hardly couple, so they would be paramagnetic at all but the lowest temperatures.", "This is the lowest state found from six collinear starts. The list's distances and energies, per V, are from rougher runs with fewer k-points, on the structure relaxed from parallel spins. With the full k-points, and relaxed only where that promised a gain, this state lies 1.0 meV per V below parallel spins. Relaxing this order promised next to no gain, so its structure is the one to which the parallel start relaxed. The list leaves out the state without moments, which lies at +815.", "The electrons with a U may settle in several states, and this is the lowest that a search found in this cell. The orbitals with a U have less symmetry than the starting structure, and the atoms were free to follow. A run that starts from free atoms' orbitals, with high parallel spins, ends instead in a metal. That lies 21 meV per atom above the lowest state that a search of the orbitals finds, with both on a starting guess that a learned potential had relaxed and DFT hadn't."]}}